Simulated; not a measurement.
{"formula": "Fe2RhPt6", "space_group": "C2/m", "property": "orbital make-up of the electronic states", "method": {"name": "r²SCAN, with Löwdin's projections of the states", "program": "our DFT code", "known_error": "In our tests on 61 crystals, our DFT code and VASP agreed within 0.05 eV on a centre and 1 point on a share nine times in ten, but another choice of orbitals often changes a share by 10 to 60% of itself, and typically moves a centre by 0.1 eV, or by 0.3 for an early metal's d and 0.7 for a metal's p."}, "notes": ["Our DFT code projects the states on free atoms' orbitals, made orthogonal by Löwdin's method, and our own script averages over energy, so counts and shares are approximate.", "A shell's centre is the mean energy of the middle 80% of its filled states, over all its element's atoms, and its marks are the means around their 10% and 90% points. Its count includes its share of the bonds, so a formally empty shell has one too.", "Energies are from the Fermi level, and states are counted down to −12 eV. A shell may have gaps between its marks, so its centre is a mean and needn't be a level. Weight in a distant band can pull a mark far out, and the centre too.", "Densities of states are of both spins, and are converged to about 5%, except beside narrow peaks and in dips. Those at the Fermi level are averaged over about 0.1 eV, so beside a steep edge they take in its tail.", "The rest of the states lies in shells that aren't named, such as most elements' outer s, or in no orbital, as between the atoms. Most metals' empty p shells aren't projected on, so their neighbours' counts and shares take in part of that weight.", "These states are calculated without spin–orbit coupling, which would split Pt 5d.", "The remaining notes are on the crystal's structure and ground state.", "r²SCAN puts the magnetic metals Cr, Fe and Co too low in energy beside many of their compounds, so one that has been made can seem unstable, most of all where that element is among its competing phases.", "The magnetic orders were compared without spin–orbit coupling, which is strong on Rh, and can change which is lowest.", "r²SCAN can give a metal moments that are too large, or that the real one lacks, and can choose the wrong order."], "values": {"filled_shells": {"Fe 3d": {"electrons_per_atom": 6.4, "centre_eV": -3.77, "lower_mark_eV": -5.8, "upper_mark_eV": -1.1}, "Rh 4d": {"electrons_per_atom": 8.3, "centre_eV": -2.75, "lower_mark_eV": -5.7, "upper_mark_eV": -0.6}, "Pt 5d": {"electrons_per_atom": 9.0, "centre_eV": -3.59, "lower_mark_eV": -6.1, "upper_mark_eV": -1.0}}, "states_at_the_fermi_level_per_eV_per_atom": 0.81, "mean_states_per_eV_per_atom_in_ranges_from_the_fermi_level": {"−1.5 to 0 eV": 1.09, "−0.3 to 0 eV": 0.9, "0 to 0.3 eV": 0.75, "0 to 1.5 eV": 0.88}, "shares_at_the_fermi_level_percent": {"Pt 5d": 55, "Fe 3d": 20, "Rh 4d": 14, "the rest": 11}, "states_at_the_fermi_level_per_eV_per_atom_of_its_element": {"Fe 3d": 0.72, "Rh 4d": 1.03, "Pt 5d": 0.67}}, "structure": {"cell": {"a": 8.682, "b": 3.892, "c": 8.234, "beta": 108.88}, "sites": [["Fe", "4i", 0.335, 0, 0.7784], ["Rh", "2a", 0, 0, 0], ["Pt", "4i", 0.0051, 0, 0.6744], ["Pt", "4i", 0.3302, 0, 0.4448], ["Pt", "4i", 0.3342, 0, 0.1046]], "relaxed_in": "r²SCAN", "starting_structure": "a calculated one from the Alexandria database"}, "ground_state": {"method": "r²SCAN", "program": "our DFT code", "energy_above_hull_meV_per_atom": 45, "magnetic_order": "ferromagnetic"}, "notes_on_the_results": {"notes": ["Within 1.5 eV of the Fermi level the density of states, per eV and atom and averaged over about 0.1 eV, is highest (1.47) at −1.40 eV. Within 1.5 eV of the Fermi level it is lowest (0.64) at +0.60 eV."]}, "run_times": {"this_property": ["Our DFT code, r²SCAN single point with density of states (9 atoms, 11×11×11 k-mesh, 19×19×19 k-mesh for the density of states, spin-polarised): 4.8 min on 16 vCPUs (AMD EPYC)."]}}